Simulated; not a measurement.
{"formula": "K3SbS4", "space_group": "Cmc2_1", "property": "the electronic and static permittivities, Born charges and optical vibrations at Γ", "method": {"name": "the dielectric response, starting from the crystal as relaxed in B3LYP", "program": "our DFT code", "run_in": "B3LYP", "by_quantity": ["birefringence: B3LYP, of the electrons alone, at long wavelengths; in size", "refractive index: B3LYP, of the electrons alone, at long wavelengths"], "in_general": "Perturbation theory gives the electronic permittivity and, except in most magnets, the Born charges. Where it can't take the ground state's functional, another stands in. Harmonic vibrations give the ions' part. Against measurements, r²SCAN's electronic permittivity was typically 5% off (HSE06's 2%), at worst 31% high or 66% low, and the top frequency 3%. Across 120 crystals, r²SCAN's static permittivity was typically 4% off below 20, and 21% above. Our DFT code gives the electrons' response and force constants. A repeat uses VASP. Our own scripts take slopes where runs give only forces or Berry phases, impose symmetry and sum rules, find the modes, and apply Gonze and Lee's formulas.", "caveats": ["Our DFT code calculated the response to a field and the vibrations at Γ by perturbation theory in B3LYP, for the relaxed crystal. The force constants come from a coarser k-mesh than usual, and are corrected by the change that r²SCAN shows between the two. The field's k-mesh was a little too coarse. So the response is corrected by two thirds of the change that r²SCAN shows from that mesh to a converged one, since HSE06's electronic permittivity changed by about that share in our tests.", "Those differ slightly, which adds to the error of any difference between the runs, and can by itself fail a check."]}, "caution": "Some of these results are doubtful; see the notes after them.", "structure": {"cell": {"a": 11.054, "b": 11.673, "c": 7.886}, "sites": [["K", "4a", 0, 0.1899, 0], ["K", "8b", 0.216, 0.4588, 0.0026], ["Sb", "4a", 0, 0.2587, 0.5009], ["S", "4a", 0, 0.0765, 0.3684], ["S", "4a", 0, 0.4042, 0.2914], ["S", "8b", 0.1745, 0.2765, 0.6717]], "relaxed_in": "B3LYP", "starting_structure": "a measured one from the Crystallography Open Database"}, "values": {"electronic_permittivity": 3.35, "static_permittivity": 9.1, "refractive_index": 1.831, "birefringence": 0.01, "lowest_optical_vibration_at_Γ_in_cm⁻¹": -17, "highest_vibration_at_Γ_without_the_longitudinal_shift_in_cm⁻¹": 370, "highest_vibration_at_Γ_with_the_longitudinal_shift_in_cm⁻¹": 381}, "notes_on_the_results": {"notes": ["Our DFT code calculated the response to a field and the vibrations at Γ by perturbation theory in B3LYP, for the relaxed crystal. The force constants come from a coarser k-mesh than usual, and are corrected by the change that r²SCAN shows between the two. The field's k-mesh was a little too coarse. So the response is corrected by two thirds of the change that r²SCAN shows from that mesh to a converged one, since HSE06's electronic permittivity changed by about that share in our tests. Uncorrected, its mean is 3.34.", "Electronic permittivity ε∞, with the ions held: 3.37 along a, 3.33 along b and 3.36 along c, with a mean of 3.35. Well below the gap and above the vibrations, the mean gives a refractive index of 1.831, and the birefringence is 0.010.", "Born charges in e, as means over directions: K1 +1.21 (principal values +1.11, +1.11 and +1.42), K2 +1.20 (principal values +1.05, +1.11 and +1.45), Sb +2.71, S1 −1.62 (principal values −2.21, −1.38 and −1.27), S2 −1.60 (principal values −2.20, −1.32 and −1.28), S3 −1.55 (principal values −2.08, −1.33 and −1.25). For a shift and a field along c they are +1.42, +1.11, +2.72, −1.37, −1.88 and −1.56.", "Static permittivity, with the ions free and the cell held: 12.4 along a, 7.26 along b and 7.52 along c, with a mean of 9.07. Of the 5.71 that the ions add to the mean, 2.15 comes from the vibration at 37 cm⁻¹ (kinetic energy 83% K) and 0.52 from that at 73 cm⁻¹ (79% K and 14% Sb). No mean frequency of the polar vibrations is given, since the lowest vibration came out imaginary.", "Optical vibrations at Γ, without the longitudinal shift, run from 17i to 370 cm⁻¹, and number 45. The lowest one's kinetic energy is 75% K and 19% S, and the highest one's 73% S and 27% Sb. With the field that a long polar wave brings, the highest frequency in any direction is 381 cm⁻¹.", "The lowest frequency is too near zero to tell whether the crystal would distort, since for such a vibration a real one under 20 cm⁻¹ can't be told from an imaginary one.", "By site, the lowest vibration's kinetic energy is 57% K1, 19% S3 and 18% K2."], "on_the_method": {"caveats": ["No mean frequency of the polar vibrations is given, since the lowest vibration came out imaginary.", "The lowest frequency is too near zero to tell whether the crystal would distort, since for such a vibration a real one under 20 cm⁻¹ can't be told from an imaginary one."]}}, "run_times": {"this_calculation": ["Our DFT code, B3LYP DFPT Γ-point phonons with their ground state (16 atoms, 8 k-points): 26 min on 32 vCPUs (Intel Xeon).", "Our DFT code, r²SCAN DFPT Γ-point phonons with their ground state, 2 runs (16 atoms): 20 s (8 k-points) and 36 s (32 k-points) on 16 vCPUs.", "Our DFT code, B3LYP single point (16 atoms, 16 k-points): 55 s on 16 vCPUs (AMD EPYC).", "Our DFT code, B3LYP DFPT permittivity and Born charges with their ground state (16 atoms, 16 k-points): 8.6 min on 32 vCPUs (AMD EPYC).", "Our DFT code, r²SCAN DFPT permittivity and Born charges with their ground state (16 atoms, 16 k-points): 73 s on 16 vCPUs (Intel Xeon).", "Our DFT code, r²SCAN DFPT permittivity and Born charges with their ground state (16 atoms, 32 k-points, 32-point k-mesh for the density and further k-points of its own for the field's response): 21 s on 16 vCPUs (Intel Xeon).", "Together these used 19 vCPU-hours."]}}